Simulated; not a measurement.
{"formula": "Cs3Ce2NpTe6", "space_group": "C2/m", "property": "a calculation that gave no result", "of": {"calculation": "the spins' linear response", "settings": {"transition": "Néel", "functional": "r2SCAN"}}, "method": {"name": "the spins' linear response, for the crystal as relaxed in r²SCAN+rVV10", "program": "dft"}, "notes": ["The remaining notes are on the crystal's structure and ground state.", "r²SCAN leaves the 4f electron of trivalent Ce at the Fermi level, which can make an insulator a metal. A partly filled 4f shell has several states in r²SCAN, and a calculation can end in one that is up to 0.1 eV per atom above the lowest.", "A partly filled 5f shell has several states in r²SCAN, and a calculation can end in one that is up to 0.1 eV per atom above the lowest, with another gap and another ranking of the magnetic orders.", "The ground state's moments on neptunium are the spins alone, without the orbital moments that spin–orbit coupling brings. The real moments on neptunium, and their order, may be quite different, or they may vanish.", "The ground state's band edges weren't searched for again with spin–orbit coupling, so its gap with that may be too wide. The ground state's two gaps alone don't show whether spin–orbit coupling has inverted the bands.", "With spin–orbit coupling a gap in r²SCAN+rVV10 is usually too narrow, unless the bands are inverted, so it needn't be nearer the real one than the gap without.", "r²SCAN+rVV10 can choose the wrong magnetic order, or give one to a crystal that really has none."], "caution": "The crystal's structure or ground state is in some doubt; see the notes after the results.", "structure": {"cell": {"a": 8.088, "b": 14.014, "c": 9.242, "beta": 106.96}, "sites": [["Cs", "2a", 0, 0, 0], ["Cs", "4g", 0, 0.3323, 0], ["Ce", "4h", 0, 0.1665, 0.5], ["Np", "2d", 0, 0.5, 0.5], ["Te", "4i", 0.2349, 0, 0.6963], ["Te", "8j", 0.2306, 0.3348, 0.6959]], "relaxed_in": "r²SCAN+rVV10", "starting_structure": "a calculated one from the Alexandria database"}, "ground_state": {"method": "r²SCAN+rVV10", "program": "dft", "energy_above_hull_meV_per_atom": 0, "magnetic_order": "antiferromagnetic", "kind_of_order_is_decided_in_this_method": false}, "notes_on_the_results": {"notes": ["The calculation in r²SCAN gave no ordering temperature. In this calculation the order doesn't hold, since some of its spins turn over or die, so there are no values.", "The remaining notes are on the crystal's structure and ground state.", "Beside the open 4f shell of trivalent Ce, the gap in r²SCAN+rVV10 usually opens at the 4f levels, and one of this size was typically a third of HSE06's in our tests."]}, "run_times": {"this_calculation": ["r²SCAN single point (24 atoms, 16 k-points, spin-polarised, light settings): 8.5 min on 16 vCPUs (AMD EPYC)."]}}